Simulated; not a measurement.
{"formula": "NbV3O10", "space_group": "P-4m2", "property": "band gap", "method": {"name": "HSE06, without phonons or spin–orbit coupling, but for the values that name the coupling", "program": "dft", "known_error": "In our tests on 25 oxides of early transition metals to which it gave 2 to 4 eV, HSE06 missed the measured gap, mostly an edge of absorption, by 0.4 eV on average, and was usually too wide."}, "values": {"band_gap_eV": 2.61, "gap_type": "direct", "valence_top_at": "Γ", "conduction_bottom_at": "Γ", "least_direct_gap_eV": 2.61, "band_gap_with_spin_orbit_eV": 2.61}, "structure": {"cell": {"a": 6.606, "c": 4.111}, "sites": [["Nb", "1a", 0, 0, 0], ["V", "1b", 0.5, 0.5, 0], ["V", "2g", 0, 0.5, 0.1527], ["O", "2g", 0, 0.5, 0.7663], ["O", "4j", 0.2278, 0, 0.7417], ["O", "4k", 0.2836, 0.5, 0.2299]], "relaxed_in": "r²SCAN+rVV10", "starting_structure": "a calculated one from the Materials Project"}, "ground_state": {"method": "r²SCAN+rVV10", "program": "dft", "energy_above_hull_meV_per_atom": 94, "band_gap_eV": 1.51, "magnetic_order": "none"}, "notes_on_the_results": {"notes": ["Spin–orbit coupling doesn't change the gap in r²SCAN on this structure, and so is taken not to change HSE06's."]}, "run_times": {"this_property": ["HSE06 single point with band energies (14 atoms, 54 k-points, bands at 4 k-points): 17 s on 16 vCPUs (AMD EPYC).", "r²SCAN single point, 2 runs (14 atoms): 7 s (48 k-points) and 15 s (192 k-points) on 4 vCPUs (AMD EPYC).", "r²SCAN single point with band energies, 2 runs (14 atoms, 48 k-points): 9 s (bands at 3 k-points) and 16 s (bands at 60 k-points) on 4 vCPUs (AMD EPYC).", "r²SCAN+SOC single point with band energies (14 atoms, 48 k-points, with a search for the band edges over many further k-points): 28 s on 16 vCPUs (AMD EPYC).", "Together these used 15 vCPU-minutes.", "Of these, the runs added for a study of the band edges with spin–orbit coupling (methods run: r²SCAN, r²SCAN+SOC) used 11 vCPU-minutes.", "A calculation may also rest on runs that weren't added for it."]}}